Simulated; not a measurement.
{"formula": "TlAg2InTe4", "space_group": "I-4", "property": "orbital make-up of the electronic states", "method": {"name": "r²SCAN+rVV10, with Löwdin's projections of the states", "program": "our DFT code", "known_error": "In our tests on 61 crystals, our DFT code and VASP agreed within 0.05 eV on a centre and 1 point on a share nine times in ten, but another choice of orbitals often changes a share by 10 to 60% of itself, and typically moves a centre by 0.1 eV, or by 0.3 for an early metal's d and 0.7 for a metal's p."}, "notes": ["Our DFT code projects the states on free atoms' orbitals, made orthogonal by Löwdin's method, and our own script averages over energy, so counts and shares are approximate.", "A shell's centre is the mean energy of the middle 80% of its filled states, over all its element's atoms, and its marks are the means around their 10% and 90% points. Its count includes its share of the bonds, so a formally empty shell has one too.", "Energies are from the valence-band top, and states are counted down to −12 eV, or −17 for Tl 6s, Tl 6p, In 5s, In 5p, Te 5s and Te 5p. A shell may have gaps between its marks, so its centre is a mean and needn't be a level. Weight in a distant band can pull a mark far out, and the centre too.", "The shares of the highest filled and the lowest empty state are means over any states that are degenerate with them. Those within 0.3 eV can differ, since a flatter band nearby can outweigh that state.", "The rest of the states lies in shells that aren't named, such as most elements' outer s, or in no orbital, as between the atoms. Most metals' empty p shells aren't projected on, so their neighbours' counts and shares take in part of that weight.", "These states are calculated without spin–orbit coupling, which would split In 5p, Te 5p and Tl 6p, and could mix or swap the make-up of the band edges.", "The remaining notes are on the crystal's structure and ground state.", "r²SCAN+rVV10 puts Cu's and Ag's filled d levels too high, so such a compound's gap is typically 0.6 to 1.1 eV too narrow, and can close."], "caution": "Some of these results are doubtful; see the notes after them.", "values": {"filled_shells": {"Tl 6s": {"electrons_per_atom": 1.4, "centre_eV": -6.8, "lower_mark_eV": -10.8, "upper_mark_eV": -4.2}, "Tl 6p": {"electrons_per_atom": 1.6, "centre_eV": null, "lower_mark_eV": null, "upper_mark_eV": -1.4}, "Ag 4d": {"electrons_per_atom": 9.9, "centre_eV": -3.97, "lower_mark_eV": -4.5, "upper_mark_eV": -2.2}, "In 5s": {"electrons_per_atom": 1.1, "centre_eV": -6.22, "lower_mark_eV": -11.5, "upper_mark_eV": -3.4}, "In 5p": {"electrons_per_atom": 1.7, "centre_eV": null, "lower_mark_eV": null, "upper_mark_eV": -1.6}, "Te 5s": {"electrons_per_atom": 1.7, "centre_eV": -11.27, "lower_mark_eV": -12.4, "upper_mark_eV": -7.8}, "Te 5p": {"electrons_per_atom": 4.4, "centre_eV": -2.6, "lower_mark_eV": -5.3, "upper_mark_eV": -0.7}}, "shares_within_0.3_eV_of_the_valence_band_top_percent": {"Te 5p": 79, "Ag 4d": 16, "Tl 6p": 1, "In 5p": 1, "Te 5s": 1, "the rest": 3}, "shares_within_0.3_eV_of_the_conduction_band_bottom_percent": {"Te 5p": 39, "Tl 6s": 17, "Te 5s": 15, "In 5s": 8, "Ag 4d": 3, "the rest": 18}, "shares_of_the_highest_filled_state_percent": {"Te 5p": 82, "Ag 4d": 16, "Tl 6p": 1, "the rest": 2}, "shares_of_the_lowest_empty_state_percent": {"Te 5p": 27, "Te 5s": 20, "Tl 6s": 19, "In 5s": 11, "Ag 4d": 1, "the rest": 23}}, "structure": {"cell": {"a": 6.491, "c": 12.912}, "sites": [["Tl", "2a", 0, 0, 0], ["Ag", "2b", 0, 0, 0.5], ["Ag", "2c", 0, 0.5, 0.25], ["In", "2d", 0, 0.5, 0.75], ["Te", "8g", 0.2402, 0.245, 0.3727]], "relaxed_in": "r²SCAN+rVV10", "starting_structure": "a calculated one from the Open Quantum Materials Database"}, "ground_state": {"method": "r²SCAN+rVV10", "program": "our DFT code", "energy_above_hull_meV_per_atom": 48, "magnetic_order": "none"}, "notes_on_the_results": {"notes": ["Part of Tl 6p lies far down, among the s bands, which pull its lower mark down to −11.3 eV, and can pull its centre too, which comes out at −4.36 eV, so neither is given as a value.", "Part of In 5p lies far down, among the s bands, which pull its lower mark down to −11.3 eV, and can pull its centre too, which comes out at −4.60 eV, so neither is given as a value.", "At the conduction-band bottom the band is so light that few k-points lie near it, so the shares within 0.3 eV of it may be off by 10 points."]}, "run_times": {"this_property": ["Our DFT code, r²SCAN+rVV10 single point with density of states (8 atoms, 6×6×6 k-mesh, 10×10×10 k-mesh for the density of states): 72 s on 16 vCPUs (Intel Xeon)."]}}